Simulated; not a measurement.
{"formula": "CoRuRh2Ir4", "space_group": "P2/m", "property": "altermagnetism and spin splitting", "method": {"name": "r²SCAN", "program": "dft", "known_error": "Its classing of a given order agreed with a second analysis for all 137 antiferromagnets in our tests, so it is as sure as the calculated order and structure."}, "notes": ["In the calculated order, spins are parallel out to 2.69 Å, and opposed in all of the Co–Co pairs at 4.64 Å and in 2/3 at 5.37 Å. The real crystal's pattern can be another.", "The values leave out spin–orbit coupling.", "The remaining notes are on the crystal's structure and ground state.", "r²SCAN puts the magnetic metals Cr, Fe and Co too low in energy beside many of their compounds, so one that has been made can seem unstable, most of all where that element is among its competing phases.", "r²SCAN can give a metal moments that are too large, or that the real one lacks, and can choose the wrong order."], "structure": {"cell": {"a": 4.643, "b": 2.687, "c": 8.892, "beta": 100.09}, "sites": [["Co", "1a", 0, 0, 0], ["Ru", "1e", 0.5, 0.5, 0], ["Rh", "1f", 0, 0.5, 0.5], ["Rh", "1g", 0.5, 0, 0.5], ["Ir", "2m", 0.251, 0, 0.7553], ["Ir", "2n", 0.2466, 0.5, 0.2442]], "relaxed_in": "r²SCAN", "starting_structure": "a calculated one from the Alexandria database"}, "values": {"is_altermagnet": false, "largest_spin_moment_within_a_sphere_μB": 1.96}, "ground_state": {"method": "r²SCAN", "program": "dft", "energy_above_hull_meV_per_atom": 45, "magnetic_order": "antiferromagnetic"}, "notes_on_the_results": {"notes": ["It isn't an altermagnet, since a translation takes one spin's atoms to the other's, which makes the two spins' bands the same at every k-point. None of the orders that were searched is one."]}}